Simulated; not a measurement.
{"formula": "FeGeSi30", "space_group": "P1", "property": "relaxed structure and formation energy", "method": {"name": "r²SCAN", "program": "dft", "known_error": "On alloys and other crystals with few anions or none in our tests, it missed measured formation enthalpies by 0.05 eV per atom and volumes by 1.5% on average. Its competing phases and elements may have used one too. Put on one zero, their energies agreed within 0.13 meV per atom in nine of ten, but about one magnetic run in fifty ended in another state."}, "notes": ["A learned potential took the relaxation's first steps, and DFT finished it. No distortion of lower symmetry was looked for, except any that an order of spins or orbitals brings, so the crystal may be unstable against one.", "The hull is built from a list of measured and predicted phases of these elements, in the same method. Most of those were relaxed by a learned potential and then loosely by DFT, which in a few left the potential's cell as it was.", "In our tests the cohesive energies of 22 transition metals missed by 0.4 eV per atom on average, and a compound carries its elements' errors in proportion.", "A label such as Si1 counts that element's sites, in the structure's order.", "Our list of phases has no other structure of this formula, so none was compared.", "r²SCAN puts the magnetic metals Cr, Fe and Co too low in energy beside many of their compounds, so one that has been made can seem unstable, most of all where that element is among its competing phases. In our tests, the formation energies of CoSb, Co₂P, Zr₂Co, HfCo₂, FeGe, FeSi and Cr₃Si lay about 0.1 to 0.2 eV per atom above measured ones, but those of Pt's alloys with Cr or Fe (CrPt₃, FePt, FePt₃ and Fe₃Pt) lay about as far below.", "In an intermetallic compound, boride, carbide or silicide of a transition metal, the gap in r²SCAN can be too wide as well as too narrow."], "caution": "Some of these results are doubtful; see the notes after them.", "structure": {"cell": {"a": 8.589, "b": 9.408, "c": 9.41, "alpha": 70.52, "beta": 68.58, "gamma": 68.6}, "sites": [["Fe", "1a", -0.0001, -0.0002, 0], ["Ge", "1a", 0.7508, 0.6888, 0.1863], ["Si", "1a", 0.0006, 0.2464, 0.2497], ["Si", "1a", 0.0024, 0.4961, 0.2509], ["Si", "1a", 0.2392, 0.8195, 0.0596], ["Si", "1a", 0.248, 0.0615, 0.5653], ["Si", "1a", 0.2476, 0.5604, 0.8144], ["Si", "1a", 0.2472, 0.8133, 0.3109], ["Si", "1a", 0.2478, 0.5639, 0.0627], ["Si", "1a", 0.249, 0.3091, 0.8139], ["Si", "1a", 0.2503, 0.0606, 0.314], ["Si", "1a", 0.2498, 0.3112, 0.5634], ["Si", "1a", 0.4957, 0.6248, 0.3765], ["Si", "1a", 0.4974, 0.6243, 0.6259], ["Si", "1a", 0.4969, 0.875, 0.8743], ["Si", "1a", 0.499, 0.3759, 0.1251], ["Si", "1a", 0.4992, 0.8746, 0.6237], ["Si", "1a", 0.4996, 0.1235, 0.876], ["Si", "1a", 0.5007, 0.1254, 0.1249], ["Si", "1a", 0.5001, 0.3739, 0.3757], ["Si", "1a", 0.7487, 0.4367, 0.6874], ["Si", "1a", 0.7483, 0.6857, 0.935], ["Si", "1a", 0.7502, 0.1857, 0.6905], ["Si", "1a", 0.7507, 0.9377, 0.4362], ["Si", "1a", 0.7506, 0.1861, 0.4395], ["Si", "1a", 0.7502, 0.434, 0.9374], ["Si", "1a", 0.7597, 0.9439, 0.1798], ["Si", "1a", 0.9992, 0.75, 0.5002], ["Si", "1a", 0.9987, 0.75, 0.7514], ["Si", "1a", 0.9993, 0.9986, 0.761], ["Si", "1a", 0.9995, 0.2391, 0.0003], ["Si", "1a", 0.9998, 0.4987, 0.5011]], "relaxed_in": "r²SCAN", "before_relaxation": {"source": "a calculated one from the Open Quantum Materials Database", "space_group": "P1", "cell": {"a": 8.623, "b": 9.445, "c": 9.446, "alpha": 70.53, "beta": 68.58, "gamma": 68.59}, "sites": [["Fe", "1a", 0, 0, 0], ["Ge", "1a", 0.7508, 0.6889, 0.1864], ["Si", "1a", 0.0007, 0.2462, 0.2493], ["Si", "1a", 0.0032, 0.4955, 0.2509], ["Si", "1a", 0.2387, 0.8202, 0.0593], ["Si", "1a", 0.2475, 0.0614, 0.5653], ["Si", "1a", 0.2474, 0.5607, 0.8145], ["Si", "1a", 0.2471, 0.8132, 0.3109], ["Si", "1a", 0.2482, 0.564, 0.0628], ["Si", "1a", 0.2489, 0.3094, 0.8141], ["Si", "1a", 0.2503, 0.0606, 0.314], ["Si", "1a", 0.2497, 0.311, 0.5636], ["Si", "1a", 0.495, 0.6246, 0.3771], ["Si", "1a", 0.4974, 0.6243, 0.6264], ["Si", "1a", 0.4969, 0.8752, 0.8744], ["Si", "1a", 0.4991, 0.3759, 0.1248], ["Si", "1a", 0.499, 0.8751, 0.6237], ["Si", "1a", 0.4996, 0.1238, 0.8758], ["Si", "1a", 0.5005, 0.1253, 0.1249], ["Si", "1a", 0.4999, 0.3736, 0.3758], ["Si", "1a", 0.7489, 0.4366, 0.6874], ["Si", "1a", 0.7485, 0.6858, 0.9342], ["Si", "1a", 0.7504, 0.1856, 0.6903], ["Si", "1a", 0.7505, 0.9378, 0.4362], ["Si", "1a", 0.7508, 0.1862, 0.4392], ["Si", "1a", 0.7506, 0.4338, 0.9375], ["Si", "1a", 0.7604, 0.9451, 0.179], ["Si", "1a", 0.9991, 0.7503, 0.5003], ["Si", "1a", 0.9988, 0.7505, 0.7513], ["Si", "1a", 0.9991, 0.9989, 0.7618], ["Si", "1a", 0.9999, 0.2384, 0], ["Si", "1a", 0.9999, 0.4987, 0.5012]]}}, "values": {"formation_energy_eV_per_atom": 0.08, "energy_above_hull_meV_per_atom": 107, "cohesive_energy_eV_per_atom": 4.56, "band_gap_eV": 0.74, "density_g_per_cm3": 2.51, "volume_Å3_per_atom": 20.04, "magnetic_order": "none", "dimensions_of_bonding": 3, "is_polar": true, "nearest_neighbours_Å": {"Fe–Si": 2.25, "Si–Si": 2.34, "Ge–Si": 2.38}, "neighbours": {"Fe": "4 Si at 2.25 Å [tetrahedron]", "Ge": "4 Si at 2.38 to 2.41 Å [tetrahedron]", "Si1, Si4, Si5, Si6, Si7, Si8, Si9, Si10, Si12, Si13, Si14, Si15, Si16, Si17, Si18, Si19, Si21, Si22, Si23, Si24, Si26, Si27 and Si30": "4 Si at 2.34 to 2.37 Å [tetrahedron]", "Si2, Si11 and Si20": "3 Si at 2.34 to 2.36 Å and 1 Ge at 2.38 to 2.40 Å", "Si3, Si28 and Si29": "1 Fe at 2.25 Å and 3 Si at 2.37 Å", "Si25": "1 Fe at 2.25 Å, 2 Si at 2.37 Å and 1 Ge at 2.41 Å"}, "shortest_distances_of_other_pairs_Å": {"Fe–Ge": 3.82}, "lowest_mixture_of_other_formulas": [{"formula": "Si", "share_of_atoms": 0.875}, {"formula": "FeSi2", "space_group": "Cmce", "share_of_atoms": 0.094, "formation_energy_eV_per_atom": -0.284, "structure_is_from": "the Materials Project"}, {"formula": "Ge", "share_of_atoms": 0.031}], "energy_above_that_mixture_meV_per_atom": 107}, "notes_on_the_results": {"notes": ["The formation energy is relative to ferromagnetic bcc Fe, diamond Ge and diamond Si.", "No moments survive from a start with parallel spins. The first, coarse run had moments, which died in the relaxation.", "Other spin states of Fe were relaxed from the one that is given, of a net 0 μB per Fe, with any net moment held. They kept its symmetry, so another distortion could lower them. The state of 2 μB lies 64 meV per Fe higher, and has no gap, so it may well need such a distortion. The state of 4 μB lies 47 meV per Fe higher, and has no gap, so it may well need such a distortion.", "Whether the band gap is direct is left open, since the calculated cell is nearly 16 copies of a smaller one, whose bands it folds together."]}, "run_times": {"relaxation_and_ground_state": ["The learned potential PET-OMat, first guess at the structure, which DFT may not use (32 atoms): 10 s on 4 vCPUs (Intel Xeon).", "r²SCAN single point (32 atoms, 3×3×3 k-mesh, spin-polarised): 2.2 min on 4 vCPUs (Intel Xeon Platinum 8488C).", "r²SCAN single point, 2 runs (32 atoms): 4 s (80 k-points) and 4 s (96 k-points) on one H100 GPU.", "r²SCAN single point, 4 runs (32 atoms, 80 k-points, spin-polarised): 60 to 93 s each on 16 vCPUs (AMD EPYC), summing to 4.9 min.", "r²SCAN relaxation, 2 runs (32 atoms, 80 k-points, spin-polarised, 5 steps): 7 to 10 s each on one H100 GPU.", "r²SCAN relaxation, 4 runs (32 atoms, spin-polarised): from 68 s (36 k-points, 5 steps) to 2.2 min (80 k-points, 5 steps) on 16 vCPUs (AMD EPYC), summing to 6.5 min.", "r²SCAN single point with band energies (32 atoms, 36 k-points, bands at 154 k-points): 2.0 min on 16 vCPUs (Intel Xeon).", "r²SCAN single point with band energies (32 atoms, 36 k-points, bands at 83 k-points): 3.3 min on 4 vCPUs (Intel Xeon 6975P-C).", "Together these used 4.0 vCPU-hours and 25 s of an H100."]}}